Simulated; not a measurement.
{"formula": "NpPuTe6", "space_group": "Amm2", "property": "relaxed structure and formation energy", "method": {"name": "r²SCAN+rVV10", "program": "dft", "known_error": "On compounds of Pa to Cm in our tests, with or without rVV10, it missed over 50 measured formation enthalpies by 0.07 to 0.08 eV per atom and 147 volumes by 2.2% on average."}, "notes": ["A learned potential took the relaxation's first steps, and DFT finished it. No distortion of lower symmetry was looked for, except any that an order of spins or orbitals brings, so the crystal may be unstable against one.", "The hull is built from a list of measured and predicted phases of these elements, in the same method. Most of those were relaxed by a learned potential and then loosely by DFT, which in a few left the potential's cell as it was.", "In our tests the cohesive energies of Th to Cm missed by up to 1 eV per atom.", "The density takes Pu's mass number as 244.", "The states at the Fermi level are averaged over about 0.1 eV.", "A label such as Te1 counts that element's sites, in the structure's order.", "Our list of phases has no other structure of this formula, so none was compared.", "A partly filled 5f shell has several states in r²SCAN, and a calculation can end in one that is up to 0.1 eV per atom above the lowest, with another gap and another ranking of the magnetic orders. In our tests, r²SCAN's volumes for metals with moments on uranium, plutonium or americium ran from 6% too small to 15% too large.", "The moments on neptunium and plutonium are the spins alone, without the orbital moment, which opposes the spin and is usually as large or larger. The real moments on neptunium and plutonium, and their order, may be quite different, and in many such metals they vanish. With five 5f electrons plutonium's real moment is about 1 μB at most, and with six it is zero, so a larger spin here doesn't mean a larger real moment.", "Neptunium and plutonium have no stable isotopes, so this crystal is radioactive.", "r²SCAN+rVV10 can give a metal moments that are too large, or that the real one lacks, and can choose the wrong order."], "caution": "Some of these results are doubtful; see the notes after them.", "structure": {"cell": {"a": 4.347, "b": 4.38, "c": 25.748}, "sites": [["Np", "2a", 0, 0, 0], ["Pu", "2b", 0.5, 0, 0.3393], ["Te", "2a", 0, 0, 0.2418], ["Te", "2a", 0, 0, 0.5965], ["Te", "2a", 0, 0, 0.8725], ["Te", "2b", 0.5, 0, 0.0977], ["Te", "2b", 0.5, 0, 0.465], ["Te", "2b", 0.5, 0, 0.7421]], "relaxed_in": "r²SCAN+rVV10", "before_relaxation": {"source": "a calculated one from the Alexandria database", "space_group": "Amm2", "cell": {"a": 4.376, "b": 4.374, "c": 26.176}, "sites": [["Np", "2a", 0, 0, 0], ["Pu", "2b", 0.5, 0, 0.3443], ["Te", "2a", 0, 0, 0.251], ["Te", "2a", 0, 0, 0.5918], ["Te", "2a", 0, 0, 0.8774], ["Te", "2b", 0.5, 0, 0.0919], ["Te", "2b", 0.5, 0, 0.4682], ["Te", "2b", 0.5, 0, 0.7511]]}}, "values": {"formation_energy_eV_per_atom": -0.963, "energy_above_hull_meV_per_atom": 0, "cohesive_energy_eV_per_atom": 3.92, "band_gap_eV": 0.0, "states_at_fermi_level_per_eV_per_atom": 0.28, "unenhanced_sommerfeld_coefficient_mJ_per_K2_per_mol_of_atoms": 0.67, "density_g_per_cm3": 8.45, "volume_Å3_per_atom": 30.64, "magnetic_order": "ferromagnetic", "kind_of_order_is_decided_in_this_method": false, "net_moment_μB_per_formula_unit": 8.71, "dimensions_of_bonding": 2, "is_polar": true, "nearest_neighbours_Å": {"Te–Te": 3.09, "Pu–Te": 3.2, "Np–Te": 3.21}, "neighbours": {"Np": "9 Te at 3.21 to 3.33 Å", "Pu": "9 Te at 3.20 to 3.33 Å", "Te1 and Te6": "4 Te at 3.09 Å and 2 Pu at 3.32 to 3.33 Å", "Te2 and Te4": "4 Te at 3.09 Å and 2 Np at 3.31 to 3.33 Å", "Te3": "4 Pu at 3.20 Å and 1 Np at 3.28 Å", "Te5": "4 Np at 3.21 Å and 1 Pu at 3.23 Å"}, "lowest_mixture_of_other_formulas": [{"formula": "NpTe3", "space_group": "Cmcm", "share_of_atoms": 0.5, "formation_energy_eV_per_atom": -0.961, "structure_is_from": "the Materials Project"}, {"formula": "PuTe3", "space_group": "Cmcm", "share_of_atoms": 0.5, "formation_energy_eV_per_atom": -0.963, "structure_is_from": "the Materials Project"}], "energy_above_that_mixture_meV_per_atom": -1}, "notes_on_the_results": {"notes": ["Through its 9 Te, Np shares faces with 4 Np, edges with 4 Pu, and corners with 4 Np. Through its 9 Te, Pu shares faces with 4 Pu, edges with 4 Np, and corners with 4 Pu.", "The strongest bonds, judged by their lengths, form layers, and the shortest contact between those is Te–Te at 4.30 Å.", "The formation energy is relative to α-Np, distorted δ-Pu (not its usual form, antiferromagnetic in r²SCAN+rVV10, unlike the real metal) and trigonal Te.", "The magnetic order is undecided, since the runs disagree on how the lowest states rank.", "The magnetic order is in doubt, since the runs that ranked the orders may have filled the orbitals differently.", "Spin–orbit coupling, which is left out, splits the 5f bands of neptunium and plutonium, and DFT can miss strong correlation in them, so the real states at the Fermi level may be quite different.", "A further run with spin–orbit coupling isn't counted, since we couldn't show that it has the same state of the electrons.", "The electrons can settle in several states here, whose bands differ. The runs for the bands were checked against the state that gives the energy, by their energy and their gap on its k-mesh.", "A further start on the same structure and k-points, with the DFT code's light search for a lower state, ended at the same energy. That search tries few states, and is no full test of this one's stability, so there may be a lower one, with other bands."]}, "run_times": {"relaxation_and_ground_state": ["The learned potential PET-OMat, first guess at the structure, which DFT may not use (8 atoms): 6 s on 4 vCPUs (Intel Xeon).", "r²SCAN+rVV10 single point (8 atoms, 60 k-points, spin-polarised): 13 min on 4 vCPUs (Intel Xeon).", "r²SCAN+rVV10 single point, 14 runs (spin-polarised): from 77 s (8 atoms, 243 k-points, light settings) to 29 min (32 atoms, 60 k-points, light settings) on 16 vCPUs, summing to 71 min.", "r²SCAN+rVV10 single point (32 atoms, 60 k-points, spin-polarised, light settings): 2.0 h on 32 vCPUs (Intel Xeon).", "r²SCAN+rVV10 relaxation, 5 runs (spin-polarised): from 5.8 min (16 atoms, 252 k-points, 6 steps) to 16 min (8 atoms, 495 k-points, 8 steps) on 16 vCPUs, summing to 51 min.", "r²SCAN+rVV10 relaxation (16 atoms, 252 k-points, spin-polarised, 5 steps): 31 min on 32 vCPUs (Intel Xeon).", "r²SCAN+rVV10 single point, with its SCF unconverged (32 atoms, 60 k-points, spin-polarised, light settings): 29 min on 16 vCPUs (Intel Xeon).", "r²SCAN+rVV10 single point with band energies, 2 runs (8 atoms, 495 k-points, bands at 182 k-points, spin-polarised): 3.5 to 11 min each on 16 vCPUs (Intel Xeon).", "r²SCAN+rVV10 single point with density of states (8 atoms, 100 k-points, 800-point k-mesh for the density of states, spin-polarised): 2.6 min on 16 vCPUs (Intel Xeon).", "r²SCAN+rVV10+SOC single point with density of states (8 atoms, 100 k-points, 800-point k-mesh for the density of states): 9.3 min on 16 vCPUs (Intel Xeon).", "r²SCAN+rVV10 single point with a light search for a lower state (8 atoms, 495 k-points, spin-polarised): 3.9 min on 16 vCPUs (Intel Xeon).", "Together these used 129 vCPU-hours."]}}